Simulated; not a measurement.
{"formula": "La2HfVN5", "space_group": "Cmc2_1", "property": "band gap", "method": {"name": "HSE06, without phonons or spin–orbit coupling, but for the values that name the coupling", "program": "dft", "known_error": "In our tests on 150 semiconductors to which it gave 1 to 4 eV, HSE06 missed the measured gap by 0.3 eV on average, and was up to about 1 eV too narrow in ionic ones."}, "notes": ["The change that spin–orbit coupling makes to the gap is from HSE06 made self-consistent with it.", "Coordinates of k are in the reciprocal axes of the conventional cell."], "values": {"band_gap_eV": 1.78, "gap_type": "indirect", "valence_top_at": "Γ", "conduction_bottom_at": "zone-boundary point k = (0, 1, 0)", "least_direct_gap_eV": 1.92, "least_direct_gap_at": "Γ", "band_gap_with_spin_orbit_eV": 1.78, "least_direct_gap_with_spin_orbit_eV": 1.92}, "structure": {"cell": {"a": 3.385, "b": 14.308, "c": 10.668}, "sites": [["La", "4a", 0, 0.1142, 0], ["La", "4a", 0, 0.136, 0.3448], ["Hf", "4a", 0, 0.2028, 0.6397], ["V", "4a", 0, 0.4494, 0.2416], ["N", "4a", 0, 0.0353, 0.6657], ["N", "4a", 0, 0.2929, 0.0132], ["N", "4a", 0, 0.3284, 0.2843], ["N", "4a", 0, 0.3432, 0.6653], ["N", "4a", 0, 0.4953, 0.8857]], "relaxed_in": "r²SCAN", "starting_structure": "a calculated one from the Alexandria database"}, "ground_state": {"method": "r²SCAN", "program": "dft", "energy_above_hull_meV_per_atom": 23, "band_gap_eV": 1.25, "band_gap_with_spin_orbit_eV": 1.25, "magnetic_order": "none"}, "run_times": {"this_property": ["HSE06 single point with band energies (18 atoms, 81 k-points, bands at 7 k-points): 80 s on 16 vCPUs (AMD EPYC).", "HSE06 single point (18 atoms, 20 k-points): 18 s on 16 vCPUs (AMD EPYC).", "HSE06+SOC single point (18 atoms, 20 k-points): 2.9 min on 16 vCPUs (AMD EPYC).", "Together these used 72 vCPU-minutes."]}}